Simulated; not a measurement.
{"formula": "Fe2PtGa", "space_group": "F-43m", "property": "magnetic moments under pressure", "method": {"name": "r²SCAN, from cells of slightly less and more volume with the shape and atoms relaxed, at 0 K", "program": "dft", "known_error": "In our tests of r²SCAN on three strongly magnetic metals, the net moment's fall with pressure was within 12% of the measured one in two of them, but three times too small in YFe₂, and in 29 crystals whose d ln m/d ln V was 1 or more, another meta-GGA found no magnetic order in half, and typically differed by a factor of two in the rest."}, "notes": ["The values leave out spin–orbit coupling.", "The remaining notes are on the crystal's structure and ground state.", "r²SCAN puts the magnetic metals Cr, Fe and Co too low in energy beside many of their compounds, so one that has been made can seem unstable, most of all where that element is among its competing phases.", "r²SCAN can give a metal moments that are too large, or that the real one lacks, and can choose the wrong order."], "structure": {"cell": {"a": 5.964}, "sites": [["Fe", "4a", 0, 0, 0], ["Fe", "4c", 0.25, 0.25, 0.25], ["Pt", "4b", 0.5, 0.5, 0.5], ["Ga", "4d", 0.75, 0.75, 0.75]], "relaxed_in": "r²SCAN", "starting_structure": "a calculated one from the Open Quantum Materials Database"}, "values": {"log_moment_slope_with_log_volume": 0.67, "hydrostatic_bulk_modulus_GPa": 180}, "ground_state": {"method": "r²SCAN", "program": "dft", "energy_above_hull_meV_per_atom": 48, "magnetic_order": "ferromagnetic"}, "notes_on_the_results": {"notes": ["With 2% less and more volume (steps of 0.02 in ln V), and the shape and atoms relaxed, in the same magnetic order, the pressure changes by +3.76 and −3.45 GPa, which is a bulk modulus of 180 GPa.", "The integral of the spin density's size, which is 1.56 μB per atom, changes by −1.38% when squeezed and by +1.28% when stretched, so d ln m/d ln V is 0.67. The net moment changes by −0.076 and +0.069 μB per formula unit.", "The remaining notes are on the crystal's structure and ground state.", "Another structure of this formula, one built by analogy with a form of Ni₂PtGa, in space group P4/mmm, lies 6 meV per atom below the crystal."]}, "run_times": {"this_property": ["r²SCAN relaxation in a fixed cell, 3 runs (4 atoms, 16×16×16 k-mesh, spin-polarised, 1 step): 5 to 15 s each on 16 vCPUs, summing to 30 s."]}}